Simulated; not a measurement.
{"formula": "Rb2NaAgBr4", "space_group": "Imma", "property": "relaxed structure and formation energy", "method": {"name": "r²SCAN+rVV10", "program": "dft"}, "notes": ["The hull is built from a list of measured and predicted phases of these elements, in the same method. Most of those were relaxed by a learned potential and then loosely by DFT, which in a few left the potential's cell as it was.", "In our tests the cohesive energies of 22 transition metals missed by 0.4 eV per atom on average, and a compound carries its elements' errors in proportion.", "A label such as Rb1 counts that element's sites, in the structure's order.", "The formation energy is relative to bcc Rb, bcc Na, fcc Ag and solid Br₂.", "Our list of phases has no other structure of this formula, so none was compared.", "r²SCAN+rVV10 puts Cu's and Ag's filled d levels too high, so such a compound's gap is typically 1 to 2 eV too narrow, and can close."], "values": {"formation_energy_eV_per_atom": -1.506, "energy_above_hull_meV_per_atom": 55, "cohesive_energy_eV_per_atom": 2.99, "band_gap_eV": 3.1, "gap_is_direct": false, "least_direct_gap_eV": 3.22, "density_g_per_cm3": 4.12, "volume_Å3_per_atom": 31.27, "magnetic_order": "none", "dimensions_of_bonding": 3, "is_polar": false, "nearest_neighbours_Å": {"Ag–Br": 2.96, "Na–Br": 2.99, "Rb–Br": 3.32}, "neighbours": {"Rb1": "6 Br at 3.36 Å [RbBr₆ octahedron, angles 84 to 96°]", "Rb2": "6 Br (2 at 3.32 and 4 at 3.33 Å) [RbBr₆ octahedron, angles 83 to 97°]", "Na": "6 Br (4 at 2.99 and 2 at 3.01 Å) [NaBr₆ octahedron, angles 82 to 98°]", "Ag": "6 Br at 2.96 Å [AgBr₆ octahedron, angles 81 to 99°]", "Br1": "1 Ag at 2.96 Å, 2 Na at 2.99 Å and 3 Rb (2 at 3.33 and 1 at 3.36 Å)", "Br2": "2 Ag at 2.96 Å, 1 Na at 3.01 Å and 3 Rb (1 at 3.32 and 2 at 3.36 Å)"}, "lowest_mixture_of_other_formulas": [{"formula": "Rb2AgBr3", "space_group": "Pnma", "share_of_atoms": 0.75, "formation_energy_eV_per_atom": -1.481, "structure_is_from": "the Materials Project"}, {"formula": "NaBr", "space_group": "Fm-3m", "share_of_atoms": 0.25, "formation_energy_eV_per_atom": -1.8, "structure_is_from": "the Materials Project"}], "energy_above_that_mixture_meV_per_atom": 55}, "structure": {"cell": {"a": 8.857, "b": 8.957, "c": 12.614}, "sites": [["Rb", "4a", 0, 0, 0], ["Rb", "4c", 0.25, 0.25, 0.25], ["Na", "4d", 0.25, 0.25, 0.75], ["Ag", "4b", 0, 0, 0.5], ["Br", "8h", 0, 0.0263, 0.734], ["Br", "8i", 0.2177, 0.25, 0.5126]], "relaxed_in": "r²SCAN+rVV10", "before_relaxation": {"source": "a calculated one from the Alexandria database", "space_group": "C2/c", "cell": {"a": 12.72, "b": 13.074, "c": 9.052, "beta": 134.59}, "sites": [["Rb", "4a", 0, 0, 0], ["Rb", "4c", 0.25, 0.25, 0], ["Na", "4b", 0, 0.5, 0], ["Ag", "4d", 0.25, 0.25, 0.5], ["Br", "8f", 0.0068, 0.2606, 0.4696], ["Br", "8f", 0.2235, 0.4895, 0.4742]]}}, "notes_on_the_results": {"notes": ["DFT reaches this structure both by itself and after a learned potential has taken the relaxation's first steps. No distortion of lower symmetry was looked for, except any that an order of spins or orbitals brings, so the crystal may be unstable against one.", "The crystal's relaxation began in space group C2/c with 16 atoms in the primitive cell, and ended within 0.03 Å of the higher symmetry of space group Imma.", "Through its 6 Br, Na shares edges with 2 Na and 4 Ag. Through its 6 Br, Ag shares edges with 4 Na and 2 Ag. That count leaves out Rb.", "No moments survive from a start with parallel spins.", "The band gap is indirect, from the zone-boundary point k = (0.5, 0, 0.5) to Γ. The least direct gap lies at Γ. Here k is in the reciprocal axes of the conventional cell."], "on_the_method": {"known_error": "On compounds with a large volume per atom in our tests, it missed measured formation enthalpies by 0.06 eV per atom and volumes by 1.7% on average. Its competing phases and elements may have used any of our builds. Put on one zero, their energies agreed within 0.13 meV per atom in nine of ten, but about one magnetic run in fifty ended in another state."}}, "run_times": {"relaxation_and_ground_state": ["The learned potential PET-MAD, first guess at the structure, which DFT may not use (16 atoms): 10 s on 4 vCPUs (AMD EPYC).", "r²SCAN+rVV10 single point (16 atoms, 3×3×3 k-mesh, spin-polarised): 4 s on 16 vCPUs (AMD EPYC).", "r²SCAN+rVV10 single point, 2 runs (16 atoms): 22 s (72 k-points) and 23 s (16 k-points, spin-polarised) on 4 vCPUs (Intel Xeon).", "r²SCAN+rVV10 relaxation, 2 runs (16 atoms): 8 s (16 k-points, 4 steps) and 16 s (3×3×3 k-mesh, 6 steps) on 16 vCPUs (Intel Xeon).", "r²SCAN+rVV10 single point with band energies, 2 runs (16 atoms, 3×3×3 k-mesh): 4 s (bands at 20 k-points) and 14 s (bands at 56 k-points) on 16 vCPUs.", "r²SCAN+rVV10 single point with band energies (16 atoms, 3×3×3 k-mesh, bands at 11 k-points): 18 s on 4 vCPUs (Intel Xeon).", "Together these used 17 vCPU-minutes."]}}